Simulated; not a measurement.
{"formula": "AlAs", "space_group": "F-43m", "property": "point defect", "of": {"defect": "Be on Al's site"}, "method": {"name": "HSE06 supercell at one k-point, with the atoms relaxed from where r²SCAN left them after a search in PBEsol, and corrected for its size, with r²SCAN's changes of energy in a larger supercell of 128 atoms", "program": "VASP 6.6.1, with our DFT code for the band gap and the permittivities, and pydefect 0.10.1 for the correction", "known_error": "Only two deep acceptors' levels were checked, which were 0.06 and 0.13 eV deeper than measured; those tests had no larger supercell and no relaxation in the hybrid."}, "notes": ["Charges from +1 to −1 were calculated, in a supercell of 54 atoms whose images lie 12.0 Å apart. There, at one mean-value k-point, away from Γ, VASP relaxed six defect structures with PBEsol, and then, with r²SCAN, the best at each charge that the defect held. A relaxation stops, often at its first step in the second functional, once it is predicted to gain under 4 meV more in the first or 8 meV in the second, and that gain is counted. One that runs out of steps may have up to 50 meV left. The size correction (after Kumagai and Oba) uses a static permittivity of 10.2.", "Only the nearest neighbours are listed, so longer bonds may be left out.", "A shallow level's depth isn't the hybrid's own, since the model takes its mass and permittivity from the study in r²SCAN.", "The remaining notes are on the crystal's structure and ground state.", "The gap in r²SCAN is typically 20 to 30% too narrow, by our tests."], "caution": "Some of these results are doubtful; see the notes after them.", "structure": {"cell": {"a": 5.678}, "sites": [["Al", "4a", 0, 0, 0], ["As", "4c", 0.25, 0.25, 0.25]], "relaxed_in": "r²SCAN", "starting_structure": "a measured one from the Crystallography Open Database"}, "values": {"host_band_gap_eV": 2.09, "stable_charges": [0, -1], "transition_levels": [{"charges": "0/-1", "above_valence_band_eV": 0.1, "below_conduction_band_eV": 2.0, "kind": "shallow acceptor"}]}, "ground_state": {"method": "r²SCAN", "program": "our DFT code", "energy_above_hull_meV_per_atom": 0, "magnetic_order": "none"}, "notes_on_the_results": {"notes": ["VASP then relaxed the perfect cell and two of the defect's structures in HSE06, on the same lattice. The perfect cell's atoms hardly moved. The valence-band top is the perfect cell's highest level, moved by r²SCAN's step from its k-point to the true top, and the gap of 2.1 eV is HSE06's by our DFT code.", "With r²SCAN, VASP also relaxed the states that are stable or nearly so in a larger supercell, of 128 atoms whose images lie 16.1 Å apart, and corrected them likewise. That changed their energies by −0.01 eV at −1. HSE06 wasn't run in that cell, and its energies at those charges are given the same changes.", "As the Fermi level rises through the gap, the defect's charge goes from 0 to −1. (0/−1) is shallow: no deeper state of its hole was found, and a hydrogen-like model with a calculated band mass of 0.74 free-electron masses binds it by roughly 0.096 eV. No positive state was found to be stable in the gap.", "Counting from the valence-band top, the study from r²SCAN's energies, in the same gap, has (0/−1) shallow, about 0.096 eV from the valence-band top by a hydrogen-like model.", "At a charge of −1, it has 4 As at 2.31 Å, where Al had 4 As at 2.46 Å.", "In HSE06 some of the charge is in a band at a charge of 0, so that state is left out.", "The defect's own relaxation in HSE06 gained 0.00 eV at −1.", "These further numbers aren't settled. A state at a charge of 0 isn't counted, since some of the charge is in a band. If it is counted, then by HSE06's own states, at 0 and −1, (0/−1) lies 0.27 eV above the valence-band top. The energy of so spread a hole depends on the cell. At its one k-point, the perfect crystal's highest filled level lies 0.07 eV below the valence-band top, and the hole gains up to 0.11 eV by exchange with itself."]}, "run_times": {"this_property": ["Our DFT code, r²SCAN single point (2 atoms, 6×6×6 k-mesh): 4 s on 4 vCPUs (AMD EPYC).", "Our DFT code, HSE06 single point with band energies (2 atoms, 6×6×6 k-mesh, bands at 1 k-point): 5 s on 16 vCPUs (AMD EPYC).", "Our DFT code, r²SCAN single point with band energies (2 atoms, 7×7×7 k-mesh, bands at 4 k-points): 5 s on 4 vCPUs (AMD EPYC).", "Our DFT code, r²SCAN DFPT Γ-point phonons, permittivity and Born charges with their ground state (2 atoms, 7×7×7 k-mesh, 7×7×7 k-mesh for the density and further k-points of its own for the field's response): 6 s on 4 vCPUs (AMD EPYC).", "pydefect, finite-size charge corrections, 7 runs: 2 to 3 s each on 4 vCPUs (Intel Xeon), summing to 15 s.", "Its runs, timed or not, include those on the perfect crystal, and the semilocal search for the defect's structures."]}}